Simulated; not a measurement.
{"formula": "TaNb6W", "space_group": "P4/mmm", "property": "relaxed structure and formation energy", "method": {"name": "r²SCAN", "program": "dft", "known_error": "On alloys and other crystals with few anions or none in our tests, it missed measured formation enthalpies by 0.05 eV per atom and volumes by 1.5% on average. Its competing phases and elements may have used any of our builds. Put on one zero, their energies agreed within 0.13 meV per atom in nine of ten, but about one magnetic run in fifty ended in another state."}, "notes": ["A learned potential took the relaxation's first steps, and DFT finished it. No distortion of lower symmetry was looked for, except any that an order of spins or orbitals brings, so the crystal may be unstable against one.", "The values with spin–orbit coupling rest on a further run, with no atom moved. All the others leave it out.", "The hull is built from a list of measured and predicted phases of these elements, in the same method. Most of those were relaxed by a learned potential and then loosely by DFT, which in a few left the potential's cell as it was.", "In our tests the cohesive energies of 22 transition metals missed by 0.4 eV per atom on average, and a compound carries its elements' errors in proportion.", "The states at the Fermi level are averaged over about 0.1 eV.", "A label such as Nb1 counts that element's sites, in the structure's order.", "The formation energy is relative to bcc Ta, bcc Nb and bcc W.", "Our list of phases has no other structure of this formula, so none was compared."], "values": {"formation_energy_eV_per_atom": -0.008, "energy_above_hull_meV_per_atom": 19, "cohesive_energy_eV_per_atom": 6.82, "band_gap_eV": 0.0, "states_at_fermi_level_per_eV_per_atom": 1.2, "unenhanced_sommerfeld_coefficient_mJ_per_K2_per_mol_of_atoms": 2.84, "density_g_per_cm3": 10.81, "volume_Å3_per_atom": 17.72, "magnetic_order": "none", "formation_energy_with_spin_orbit_eV_per_atom": -0.005, "band_gap_with_spin_orbit_eV": 0.0, "states_at_fermi_level_with_spin_orbit_per_eV_per_atom": 1.21, "dimensions_of_bonding": 3, "is_polar": false, "nearest_neighbours_Å": {"Nb–Nb": 2.82, "Nb–W": 2.82, "Ta–Nb": 2.86}, "neighbours": {"Ta": "14 Nb (8 at 2.86, 4 at 3.28 and 2 at 3.29 Å)", "Nb1": "8 Nb at 2.82 Å, 4 W at 3.28 Å and 2 Ta at 3.29 Å", "Nb2": "8 Nb at 2.86 Å, 4 Ta at 3.28 Å and 2 W at 3.29 Å", "Nb3": "10 Nb (4 at 2.82 to 2.86 and 6 at 3.22 to 3.36 Å), 2 W at 2.82 Å and 2 Ta at 2.86 Å", "W": "14 Nb (8 at 2.82, 4 at 3.28 and 2 at 3.29 Å)"}, "lowest_mixture_of_other_formulas": [{"formula": "Nb", "share_of_atoms": 0.75}, {"formula": "TaW", "space_group": "Imma", "share_of_atoms": 0.25, "formation_energy_eV_per_atom": -0.107, "structure_is_from": "OQMD"}], "energy_above_that_mixture_meV_per_atom": 19}, "structure": {"cell": {"a": 4.641, "c": 6.581}, "sites": [["Ta", "1a", 0, 0, 0], ["Nb", "1b", 0, 0, 0.5], ["Nb", "1c", 0.5, 0.5, 0], ["Nb", "4i", 0, 0.5, 0.2552], ["W", "1d", 0.5, 0.5, 0.5]], "relaxed_in": "r²SCAN", "before_relaxation": {"source": "a calculated one from the Open Quantum Materials Database", "space_group": "P4/mmm", "cell": {"a": 4.659, "c": 6.6}, "sites": [["Ta", "1a", 0, 0, 0], ["Nb", "1b", 0, 0, 0.5], ["Nb", "1c", 0.5, 0.5, 0], ["Nb", "4i", 0, 0.5, 0.2546], ["W", "1d", 0.5, 0.5, 0.5]]}}, "notes_on_the_results": {"notes": ["The relaxed crystal is itself among the listed phases, one from OQMD.", "No lower state came from starting with parallel or opposed spins."]}, "run_times": {"relaxation_and_ground_state": ["The learned potential PET-MAD, first guess at the structure, which DFT may not use (8 atoms): 13 s on 4 vCPUs (Intel Xeon).", "r²SCAN single point, 20 runs (8 atoms): from 8 s (64 k-points, spin-polarised) to 16 s (216 k-points, spin-polarised, light settings) on 4 vCPUs (AMD EPYC), summing to 4.1 min.", "r²SCAN relaxation (8 atoms, 256 k-points, 5 steps): 14 s on 4 vCPUs (AMD EPYC).", "r²SCAN single point with band energies (8 atoms, 294 k-points, bands at 157 k-points): 16 s on 4 vCPUs (AMD EPYC).", "r²SCAN single point with density of states (8 atoms, 245 k-points, 1,960-point k-mesh for the density of states): 14 s on 4 vCPUs (AMD EPYC).", "r²SCAN+SOC single point with density of states (8 atoms, 245 k-points, 1,960-point k-mesh for the density of states): 24 s on 16 vCPUs (AMD EPYC).", "Together these used 26 vCPU-minutes."]}}